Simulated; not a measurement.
{"formula": "CuAu6In2", "space_group": "P4_2/mnm", "property": "relaxed structure and formation energy", "method": {"name": "r²SCAN", "program": "dft", "known_error": "On alloys and other crystals with few anions or none in our tests, it missed measured formation enthalpies by 0.05 eV per atom and volumes by 1.5% on average. Its competing phases and elements may have used any of our builds. Put on one zero, their energies agreed within 0.13 meV per atom in nine of ten, but about one magnetic run in fifty ended in another state."}, "notes": ["A learned potential took the relaxation's first steps, and DFT finished it. No distortion of lower symmetry was looked for, except any that an order of spins or orbitals brings, so the crystal may be unstable against one.", "The values with spin–orbit coupling rest on a further run, with no atom moved. All the others leave it out.", "The hull is built from a list of measured and predicted phases of these elements, in the same method. Most of those were relaxed by a learned potential and then loosely by DFT, which in a few left the potential's cell as it was.", "In our tests the cohesive energies of 22 transition metals missed by 0.4 eV per atom on average, and a compound carries its elements' errors in proportion.", "The states at the Fermi level are averaged over about 0.1 eV.", "A label such as Au1 counts that element's sites, in the structure's order.", "The formation energy is relative to fcc Cu, fcc Au and tetragonal In.", "Our list of phases has no other structure of this formula, so none was compared."], "structure": {"cell": {"a": 8.798, "c": 4.099}, "sites": [["Cu", "2a", 0, 0, 0], ["Au", "4f", 0.3501, 0.3501, 0], ["Au", "8i", -0.0005, 0.6727, 0], ["In", "4g", 0.3267, 0.6733, 0]], "relaxed_in": "r²SCAN", "before_relaxation": {"source": "a calculated one from the Alexandria database", "space_group": "P4_2/mnm", "cell": {"a": 8.97, "c": 4.1}, "sites": [["Cu", "2a", 0, 0, 0], ["Au", "4f", 0.3503, 0.3503, 0], ["Au", "8i", 0.002, 0.6715, 0], ["In", "4g", 0.3267, 0.6733, 0]]}}, "values": {"formation_energy_eV_per_atom": -0.117, "energy_above_hull_meV_per_atom": 23, "cohesive_energy_eV_per_atom": 3.36, "band_gap_eV": 0.0, "states_at_fermi_level_per_eV_per_atom": 0.24, "unenhanced_sommerfeld_coefficient_mJ_per_K2_per_mol_of_atoms": 0.56, "density_g_per_cm3": 15.44, "volume_Å3_per_atom": 17.63, "magnetic_order": "none", "formation_energy_with_spin_orbit_eV_per_atom": -0.121, "band_gap_with_spin_orbit_eV": 0.0, "states_at_fermi_level_with_spin_orbit_per_eV_per_atom": 0.23, "dimensions_of_bonding": 3, "is_polar": false, "nearest_neighbours_Å": {"Cu–Au": 2.77, "Au–In": 2.85}, "neighbours": {"Cu": "8 Au (4 at 2.77 and 4 at 2.88 Å) and 4 In at 2.98 Å [cuboctahedron]", "Au1": "2 Cu at 2.77 Å, 4 In (2 at 2.85 and 2 at 3.01 Å) and 6 Au (4 at 2.90 and 2 at 3.08 Å) [cuboctahedron]", "Au2": "3 In (1 at 2.88 and 2 at 2.89 Å), 1 Cu at 2.88 Å and 8 Au at 2.90 to 3.08 Å [cuboctahedron]", "In": "10 Au at 2.85 to 3.01 Å and 2 Cu at 2.98 Å [cuboctahedron]"}, "lowest_mixture_of_other_formulas": [{"formula": "Au10In3", "space_group": "P6_3/m", "share_of_atoms": 0.413, "formation_energy_eV_per_atom": -0.131, "structure_is_from": "the Materials Project"}, {"formula": "CuAu2", "space_group": "I4/mmm", "share_of_atoms": 0.333, "formation_energy_eV_per_atom": -0.046, "structure_is_from": "Alexandria"}, {"formula": "AuIn", "space_group": "Cmcm", "share_of_atoms": 0.254, "formation_energy_eV_per_atom": -0.28, "structure_is_from": "our own calculations"}], "energy_above_that_mixture_meV_per_atom": 23}, "notes_on_the_results": {"notes": ["No lower state came from starting with parallel spins."]}, "run_times": {"relaxation_and_ground_state": ["The learned potential PET-MAD, first guess at the structure, which DFT may not use (18 atoms): 17 s on 4 vCPUs (AMD EPYC).", "r²SCAN single point, 5 runs (18 atoms): from 24 s (32 k-points, spin-polarised) to 79 s (256 k-points) on 4 vCPUs (Intel Xeon), summing to 4.2 min.", "r²SCAN relaxation (18 atoms, 108 k-points, 5 steps): 28 s on 4 vCPUs (Intel Xeon 6975P-C).", "r²SCAN single point with band energies (18 atoms, 160 k-points, bands at 93 k-points): 38 s on 16 vCPUs (Intel Xeon Platinum 8175M).", "r²SCAN single point with density of states (18 atoms, 64 k-points, 512-point k-mesh for the density of states): 31 s on 4 vCPUs (AMD EPYC 9R45).", "r²SCAN+SOC single point with density of states (18 atoms, 64 k-points, 512-point k-mesh for the density of states): 2.9 min on 4 vCPUs (Intel Xeon 6975P-C).", "Together these used 44 vCPU-minutes."]}}